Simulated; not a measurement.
{"formula": "Ti2VMo", "space_group": "Fm-3m", "property": "optical response and colour of a metal", "method": {"name": "r²SCAN", "program": "dft", "known_error": "In our tests on 21 metals, its reflectance near 633 nm missed the measured one by 4 percentage points in the median, but by 19 to 28 in copper, TiN and AuAl₂, and in an earlier test by 38 in VN."}, "notes": ["The spectrum is that of independent particles, without local fields or spin–orbit coupling. The free electrons' damping isn't calculated, but taken as 0.1 eV. The transitions between bands are smeared by 0.1 eV, and their lifetimes, which would smooth peaks and dips, are left out.", "A reflectance is a flat surface's at normal incidence, and the colour is that of its mirror reflection in daylight. They and ε are means over polarisations. The film is free-standing and has that mean ε, and the sunlight is AM1.5G. The sphere is far smaller than the wavelength, and a value for a range is a mean over photon energy. The dip is the lowest clear local minimum from 390 to 750 nm, and its place is only rough.", "These are the figures of the magnetic order that is given, and can change much with that order. The plasma energy and colour can be far off if the moments are false.", "The lowest plasmon is taken as the first energy at which ε₁ rises through zero with an ε₂ under 2, or under 5 if that zero is sharp. The strongest peak of energy loss can lie far higher. Over 8 eV ε₁ often grazes zero, so the plasmon can be many eV wide, and another zero could have counted. Its energy hasn't been tested against measurement.", "The remaining notes are on the crystal's structure and ground state.", "r²SCAN can give a metal moments that are too large, or that the real one lacks, and can choose the wrong order."], "structure": {"cell": {"a": 6.334}, "sites": [["Ti", "8c", 0.25, 0.25, 0.25], ["V", "4a", 0, 0, 0], ["Mo", "4b", 0.5, 0.5, 0.5]], "relaxed_in": "r²SCAN", "starting_structure": "a calculated one from the Alexandria database"}, "values": {"unscreened_plasma_energy_of_free_electrons_eV": 5.29, "lowest_plasmon_eV": 9.94, "interband_onset_eV": null, "reflectance_percent": {"450 nm": 52, "550 nm": 52, "633 nm": 53, "650 nm": 53}, "permittivity_at_633_nm": {"ε1": 1.3, "ε2": 20}, "dip_in_reflectance": {"wavelength_nm": 470, "reflectance_percent": 51}, "interband_ε2": {"0.5 eV": 66, "0.75 eV": 35, "1 eV": 41, "1.25 eV": 31, "1.5 eV": 27, "2 eV": 20, "3 eV": 22, "5 eV": 9.7}, "colour_CIELAB": {"L*": 77, "a*": 1, "b*": 0, "C*": 1}, "sunlight_absorbed_by_an_opaque_piece_percent": 39, "daylight_through_a_10_nm_film_percent": 22, "absorption_of_a_small_sphere_in_water_um2_per_um3": {"400 to 700 nm": 12, "700 to 1350 nm": 4.9}, "mean_interband_ε2_from_800_to_2500_nm": 37}, "ground_state": {"method": "r²SCAN", "program": "dft", "energy_above_hull_meV_per_atom": 25, "magnetic_order": "ferromagnetic"}, "notes_on_the_results": {"notes": ["The mean ε₁ first rises through zero at 1.88 eV, but with an ε₂ of 20 that is too damped to count as a plasmon. The lowest zero that is sharp, or has little loss, is the plasmon at 9.94 eV.", "Up to 8 eV, the mean ε₂ of the transitions between bands has a local peak of 4.3 at 7.0 eV. It is already over 1 at 0.3 eV, the lowest energy that is looked at, so no onset is given. A clear window, in which it stays under 1 just above the plasmon, is looked for only where the plasmon lies under 5 eV.", "The absorption of a small sphere of it in water has no strong, clear peak between 0.5 and 5 eV, but rises to 40 μm² per μm³ by 5 eV. The sphere's plasmon needs ε₁ near −3.5 and a small ε₂."]}, "run_times": {"this_property": ["r²SCAN single point with independent-particle optics (4 atoms, 15×15×15 k-mesh, 68 bands, k·p interpolation between the k-points, spin-polarised): 70 s on 4 vCPUs (Intel Xeon)."]}}